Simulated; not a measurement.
{"formula": "CoNi4Rh4", "space_group": "I4/mmm", "property": "magnetic moments under pressure", "method": {"name": "r²SCAN, from cells of slightly less and more volume with the shape and atoms relaxed, at 0 K", "program": "dft", "known_error": "In our tests of r²SCAN on three strongly magnetic metals, the net moment's fall with pressure was within 12% of the measured one in two of them, but three times too small in YFe₂, and in 29 crystals whose d ln m/d ln V was 1 or more, another meta-GGA found no magnetic order in half, and typically differed by a factor of two in the rest."}, "notes": ["The remaining notes are on the crystal's structure and ground state.", "r²SCAN puts the magnetic metals Cr, Fe and Co too low in energy beside many of their compounds, so one that has been made can seem unstable, most of all where that element is among its competing phases.", "r²SCAN can give a metal moments that are too large, or that the real one lacks, and can choose the wrong order."], "caution": "The crystal's structure or ground state is in some doubt; see the notes after the results.", "structure": {"cell": {"a": 7.723, "c": 3.692}, "sites": [["Co", "2a", 0, 0, 0], ["Ni", "8h", 0.3368, 0.3368, 0], ["Rh", "8i", 0.3246, 0, 0]], "relaxed_in": "r²SCAN", "starting_structure": "a calculated one from the Alexandria database"}, "values": {"log_moment_slope_with_log_volume": 1.55, "hydrostatic_bulk_modulus_GPa": 224}, "ground_state": {"method": "r²SCAN", "program": "dft", "energy_above_hull_meV_per_atom": 22, "magnetic_order": "ferromagnetic"}, "notes_on_the_results": {"notes": ["With 2% less and more volume (steps of 0.02 in ln V), and the shape and atoms relaxed, in the same magnetic order, the pressure changes by +4.70 and −4.27 GPa, which is a bulk modulus of 224 GPa. Each 1% of volume changes a by 0.32% and c by 0.37%.", "The integral of the spin density's size, which is 1.12 μB per atom, changes by −3.24% when squeezed and by +2.96% when stretched, so d ln m/d ln V is 1.55. The net moment changes by −0.268 and +0.238 μB per formula unit.", "The remaining notes are on the crystal's structure and ground state.", "The ground state leaves out spin–orbit coupling, which is strong on Rh, and can change or remove the moments, and with them the order and any gap."]}, "run_times": {"this_property": ["r²SCAN relaxation in a fixed cell, 5 runs (9 atoms, 1,029 k-points, spin-polarised): from 13 s (1 step) to 43 s (2 steps) on 16 vCPUs, summing to 1.8 min."]}}